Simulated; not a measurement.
{"formula": "InGe2NbO8", "space_group": "I-4m2", "property": "effective masses", "method": {"name": "r²SCAN without spin–orbit coupling or phonons, as the bare bands' conductivity masses, averaged over each edge's carriers at 300 K", "program": "The DFT code and BoltzTraP2 26.3.1", "known_error": "We have no test on bands as narrow as its holes', whose masses depend strongly on the functional, and whose real carriers often hop as small polarons, while in our tests the electrons' masses of 12 semiconductors were 8% off HSE06's."}, "notes": ["A carrier's mass is the harmonic mean over directions.", "The distance to the next band is the least at one k-point, among the states within 0.1 eV of the edge.", "Coordinates of k are in the reciprocal axes of the conventional cell.", "The remaining notes are on the crystal's structure and ground state.", "In a wide-gap oxide of Ti, V, Nb, Ta, Mo or W, the gap in r²SCAN is typically 0 to 15% below the measured edge of absorption, by our tests."], "caution": "Some of these results are doubtful; see the notes after them.", "values": {"electron_mass_mₑ": 1.8, "electron_masses_by_direction_mₑ": {"in the ab plane": 1.6, "along c": 2.1}, "electron_density_of_states_mass_mₑ": 2.9, "effective_density_of_conduction_states_at_300_K_per_cm3": 1.2e+20, "conduction_bottom_at": "zone-boundary point k = (0.5, 0.5, 0)", "distance_to_the_next_conduction_band_eV": 0.7, "hole_mass_mₑ": 3.2, "hole_masses_by_direction_mₑ": {"in the ab plane": 3.7, "along c": 2.5}, "hole_density_of_states_mass_mₑ": 10, "effective_density_of_valence_states_at_300_K_per_cm3": 8.1e+20, "valence_top_at": "near k = (0, 0, 0.2)", "distance_to_the_next_valence_band_eV": 0.05}, "structure": {"cell": {"a": 6.615, "c": 6.268}, "sites": [["In", "2a", 0, 0, 0], ["Ge", "2b", 0, 0, 0.5], ["Ge", "2c", 0, 0.5, 0.25], ["Nb", "2d", 0, 0.5, 0.75], ["O", "8i", 0.1987, 0, 0.3167], ["O", "8i", 0.3187, 0, 0.9527]], "relaxed_in": "r²SCAN", "starting_structure": "a calculated one from the Alexandria database"}, "ground_state": {"method": "r²SCAN", "program": "dft", "energy_above_hull_meV_per_atom": 97, "magnetic_order": "none"}, "notes_on_the_results": {"notes": ["HSE06 puts the valence top at zone-boundary point k = (0.5, 0.5, 0), so the holes' masses may differ from these."]}, "run_times": {"this_property": ["r²SCAN single point with band energies, 2 runs (12 atoms, 4×4×4 k-mesh): 7 s (bands at 1 k-point) and 13 s (bands at 59 k-points) on 4 vCPUs (AMD EPYC).", "r²SCAN single point with band energies, 4 runs (12 atoms, 4×4×4 k-mesh): from 9 s (bands at 266 k-points) to 17 s (bands at 320 k-points) on 16 vCPUs (AMD EPYC), summing to 56 s.", "BoltzTraP2, band interpolation and Boltzmann transport (12 atoms, 6 bands, 559 irreducible k-points): 9 s on 4 vCPUs (AMD EPYC).", "Together these used 17 vCPU-minutes."]}}